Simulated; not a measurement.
{"formula": "Pd6AgZn", "space_group": "P4/mmm", "property": "electric field gradients and quadrupole couplings", "method": {"name": "r²SCAN", "program": "our DFT code", "known_error": "In our tests on 74 crystals, 83 quadrupole couplings of various elements lay typically 10% from the measured ones, and within 25% four times in five, though small ones can be far off."}, "notes": ["The gradients are for atoms at rest. Vzz is the tensor's principal value of largest size. A coupling is the size of eQVzz/h, for the isotope's tabulated quadrupole moment Q (Stone, IAEA, INDC(NDS)-0833, 2021). A site's number counts its element's sites in the structure's order."], "caution": "Some of these results are doubtful; see the notes after them.", "structure": {"cell": {"a": 3.949, "c": 7.675}, "sites": [["Pd", "1a", 0, 0, 0], ["Pd", "1b", 0, 0, 0.5], ["Pd", "4i", 0, 0.5, 0.2589], ["Ag", "1c", 0.5, 0.5, 0], ["Zn", "1d", 0.5, 0.5, 0.5]], "relaxed_in": "r²SCAN", "starting_structure": "a calculated one from the Alexandria database"}, "values": {"sites": {"Pd1": {"Vzz_1e21_V_per_m2": 2.07, "asymmetry": 0.0, "isotope": "105Pd", "quadrupole_coupling_size_MHz": 33.0, "highest_NQR_line_MHz": 9.91}, "Pd2": {"Vzz_1e21_V_per_m2": null}, "Pd3": {"Vzz_1e21_V_per_m2": -0.85, "asymmetry": 0.91, "isotope": "105Pd", "quadrupole_coupling_size_MHz": 13.5, "highest_NQR_line_MHz": 3.64}, "Ag": {"Vzz_1e21_V_per_m2": 0.34, "asymmetry": 0.0}, "Zn": {"Vzz_1e21_V_per_m2": -0.47, "asymmetry": 0.0, "Vzz_axis": "along c", "isotope": "67Zn", "quadrupole_coupling_size_MHz": 1.38, "highest_NQR_line_MHz": 0.413}}}, "ground_state": {"method": "r²SCAN", "program": "our DFT code", "energy_above_hull_meV_per_atom": 20, "magnetic_order": "none"}, "notes_on_the_results": {"notes": ["In 10²¹ V/m², Vzz comes out as −0.14 (asymmetry 0.00) at Pd2. That isn't given as a value, since it changes much with the k-points.", "At Zn, a coarser mesh of k-points changes the gradient by 6%.", "The gradient at Pd1 and Pd3 is what is left of large parts that cancel. In our repeats of gradients over 0.3 × 10²¹ V/m² that passed our other checks, our DFT code's and VASP's sizes differed by over a quarter at 3 of 36 sites of Pd and 12 of 55 of Pt.", "At Pd1, Pd3 and Ag, a coarser mesh of k-points may change the gradient by up to a quarter, or by 0.04 × 10²¹ V/m² where it is small.", "Where the asymmetry is near 1, Vzz's sign and axis say little."]}, "run_times": {"this_property": ["Our DFT code, r²SCAN single point with electric field gradients (8 atoms, 3,388 k-points): 25 s on 16 vCPUs (Intel Xeon).", "Our DFT code, r²SCAN single point with electric field gradients (8 atoms, 1,536 k-points): 40 s on 4 vCPUs (Intel Xeon).", "Together these used 9.3 vCPU-minutes."]}}